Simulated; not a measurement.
{"formula": "Ca5Ge3O11", "space_group": "P-1", "property": "point defect", "of": {"defect": "O vacancy", "site": ["O", "2i", 0.2924, 0.9941, 0.1025]}, "method": {"name": "r²SCAN supercell at one k-point, searched from several starting structures in PBEsol, corrected for its size, and set against HSE06's band edges", "program": "VASP 6.6.1, with our DFT code for the band edges and the permittivity, and pydefect 0.10.1 for the correction", "known_error": "Seven anion vacancies' levels were 0.6 eV from measured ones on average; formation energies were 0.5 eV off for Schottky and Frenkel pairs, nearly all in halides, and a like calculation of neutral oxygen vacancies was 0.8 eV off."}, "notes": ["The remaining notes are on the crystal's structure and ground state.", "The gap in r²SCAN is typically 20 to 30% too narrow, by our tests."], "caution": "Some of these results are doubtful; see the notes after them.", "structure": {"cell": {"a": 6.96, "b": 6.981, "c": 11.019, "alpha": 85.45, "beta": 84.47, "gamma": 77.53}, "sites": [["Ca", "2i", 0.0032, 0.0325, 0.2431], ["Ca", "2i", 0.0747, 0.4506, 0.7536], ["Ca", "2i", 0.2887, 0.7009, 0.0044], ["Ca", "2i", 0.318, 0.6743, 0.4931], ["Ca", "2i", 0.4596, 0.0947, 0.7681], ["Ge", "2i", 0.1939, 0.1828, 0.4636], ["Ge", "2i", 0.2059, 0.2142, 0.0159], ["Ge", "2i", 0.4542, 0.4263, 0.2675], ["O", "2i", 0.0107, 0.6859, 0.8946], ["O", "2i", 0.0251, 0.7118, 0.6051], ["O", "2i", 0.1319, 0.1533, 0.8766], ["O", "2i", 0.1645, 0.1579, 0.621], ["O", "2i", 0.248, 0.5779, 0.2117], ["O", "2i", 0.2834, 0.9664, 0.3873], ["O", "2i", 0.2924, 0.9941, 0.1025], ["O", "2i", 0.3658, 0.3414, 0.4237], ["O", "2i", 0.3742, 0.3612, 0.9633], ["O", "2i", 0.3991, 0.7788, 0.7956], ["O", "2i", 0.4085, 0.4274, 0.6696]], "relaxed_in": "r²SCAN", "starting_structure": "a measured one from the Crystallography Open Database"}, "values": {"host_band_gap_eV": 5.19, "stable_charges": [2, 0], "further_charges_may_be_stable": true, "transition_levels": [{"charges": "+2/0", "above_valence_band_eV": 2.9, "below_conduction_band_eV": 2.3}], "formation_energy_with_fermi_level_at_valence_band_top_eV": {"+2": -4.29, "+1": -1.04, "0": 1.5}, "formation_energy_with_fermi_level_in_mid_gap_eV": 0.9, "growth_for_these_energies": {"favours_the_defect": "most", "chemical_potentials_from_elements_at_0_K_eV": {"O": -2.87}, "in_equilibrium_with": ["the phases into which the crystal would decompose, in its place", "elemental Ge", "solid CaGeO₃ from the Materials Project", "solid Ca₂GeO₄ from the Materials Project"]}, "opposite_growth": {"chemical_potentials_from_elements_at_0_K_eV": {"O": -1.1}, "in_equilibrium_with": ["the phases into which the crystal would decompose, in its place", "O₂ gas at 1000 K and 1 bar"], "adds_to_formation_energy_eV": 1.77}, "capture_of_a_carrier": {"charge_before": 1, "captures": "electron", "zero_phonon_line_eV": 2.65, "relaxation_energy_eV": 1.29, "mean_phonon_energy_meV": 55, "huang_rhys_factor": 23.6, "classical_barrier_to_nonradiative_capture_eV": 0.36, "emission_peak_if_radiative_eV": 1.36, "emission_width_at_300_K_eV": 0.71}}, "ground_state": {"method": "r²SCAN", "program": "our DFT code", "energy_above_hull_meV_per_atom": 10, "magnetic_order": "none"}, "notes_on_the_results": {"notes": ["Charges from +2 to 0 were calculated, in a supercell of 114 atoms whose images lie 10.9 Å apart. There, at one mean-value k-point, away from Γ, VASP relaxed eight defect structures with PBEsol, and then, with r²SCAN, the best at each charge that the defect held. A relaxation stops, often at its first step in the second functional, once it is predicted to gain under 4 meV more in the first or 8 meV in the second, and that gain is counted. One that runs out of steps may have up to 50 meV left. The size correction (after Kumagai and Oba) uses a static permittivity of 8.8 to 12.8 by axis. Of three sites it is on the one that is lowest at a charge of +2, by 1.74 and 2.28 eV in PBEsol. Its other charges were started only there, and on another site its levels may differ. Of the eleven sites that O has, only three were calculated.", "Aligned by the mean electrostatic potential, HSE06's valence-band top lies 0.76 eV below r²SCAN's, and its conduction-band bottom 0.31 eV above r²SCAN's, whose gap is 4.11 eV with the supercell's settings. Unless it is said below, a deep level stays put while those edges move, so its depth changes by that edge's shift.", "The level (+2/0) takes more than one electron at once (negative U), and there the charge +1 lies 0.36 eV higher.", "At a charge of +2, one Ge atom nearby moves 1.0 Å away from the site, and then has 4 O at 1.74 to 1.90 Å. At a charge of 0, its nearest Ge (at first 1.76 Å away) moves about 0.25 Å inwards.", "These energies put the crystal 10 meV per atom above its competing phases of other formulas, which is within the functional's error, so it is taken as level with them, which narrows the chemical potentials' range or fixes them.", "At a charge of +1 the defect can capture an electron from the conduction-band bottom, which frees 2.65 eV. The atoms then move, by 3.2 amu^½ Å in mass-weighted distance, and give 1.29 eV to phonons, so the emission peaks at 1.36 eV. Of that relaxation, 0.37 eV is the correction for the cell's size, mostly for the ions' polarisation beyond it. The motion and its forces are only those within the cell. By the forces that set off that motion, the phonons' mean energy is 55 meV, and so the Huang–Rhys factor is 24. That makes the band 0.63 eV wide at half its height in the cold, and 0.71 eV at 300 K. The two states' parabolas cross 0.36 eV up, which is the classical barrier to capture without light. Any error in HSE06's gap passes into these energies. This capture is at the level (+1/0), 2.54 eV above the valence-band top and 2.65 eV below the conduction-band bottom. That isn't among the levels above, since the state at a charge of +1 misses being stable by 0.36 eV where it comes nearest. In that state, with one unpaired electron and 88% of the atoms' spin on one Ge and three O, its nearest Ge (at first 1.76 Å away) moves by under 0.05 Å on average. Stiff modes rule the phonons' mean energy, so the Huang–Rhys factor is a lower bound. The electron is taken from its band's edge, though by this method it first traps itself in this crystal, by 0.88 eV, which would lower the zero-phonon line by as much. In our tests in GaN, this method's emission peaks were 0.15 to 0.9 eV too low.", "No run was made at a negative charge, since the search stops where PBEsol shows no level of the defect's own for more electrons, so such a state isn't ruled out.", "O₂ is taken as no richer than at 1000 K and 1 bar, and all else is at 0 K. With the Fermi level less than 2.15 eV above the valence-band top its energy is below zero, so it would form until it had pushed the Fermi level back.", "Only the nearest neighbours are listed, so longer bonds may be left out. HSE06 often makes so wide a gap too narrow, by a few tenths of an eV or, in the widest, by over 2 eV, so levels may lie further from one edge or both than is given, and one just inside the true gap may be missed. The edges' error also passes into the formation energies of charged states, and of those with a shallow or localised carrier."]}, "run_times": {"this_property": ["Our DFT code, r²SCAN single point (38 atoms, 18 k-points): 9 s on 16 vCPUs (AMD EPYC).", "Our DFT code, HSE06 single point with band energies (38 atoms, 12 k-points, bands at 2 k-points): 4.3 min on 16 vCPUs (AMD EPYC).", "Our DFT code, r²SCAN single point with band energies (38 atoms, 48 k-points, bands at 4 k-points): 20 s on 16 vCPUs (AMD EPYC).", "Our DFT code, r²SCAN DFPT Γ-point phonons, permittivity and Born charges with their ground state (38 atoms, 18 k-points, further k-points of its own for the field's response): 2.5 min on 16 vCPUs (AMD EPYC).", "pydefect, finite-size charge corrections, 9 runs: 2 to 4 s each on 4 vCPUs (Intel Xeon), summing to 25 s.", "Its runs, timed or not, include those on the perfect crystal, and any on an element, but not those behind its hull of competing phases."]}}